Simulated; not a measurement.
{"stack_from_the_bottom_up": "Mo(110) | Ni2Al3(11-20)", "subject": "The electrical resistance and the adhesion of a clean, sharp join of two conductors, as at the floor of a via in a chip's wiring.", "series": ["Sharp joins with Mo(110) (what changes is the other conductor, and with it the match of the lattices)", "Sharp joins with Ni2Al3(11-20) (what changes is the other conductor, and with it the match of the lattices)"], "method": {"structure": "Plane-wave PAW r²SCAN in our DFT code, at 0 K, with a smooth cutoff centred on 480 eV and no spin–orbit coupling. The slab has 95 atoms and 65 Å², with vacuum beyond it and a dipole correction. Its crystals share one plane lattice, at which each bulk was relaxed along the normal. Each lead's outer planes keep that bulk's spacing, and the upper ones move as one block. The rest was relaxed with 12 k-points in the plane and 0.2 eV of Gaussian smearing, without spin.", "search": "The learned potentials PET-MAD-XS and PET-MAD proposed forms, in 360 relaxations and short anneals. Those varied each crystal's translation and twin, and the number of each lead's atoms at its face (by whole formula units), which come from or go to its bulk. 2 of 2 independent searches ended within 0.01 J/m² of PET-MAD's lowest. r²SCAN relaxed 6 forms, and the lowest that kept both leads' crystals whole is given. The faces, their terminations and orientation, and the repeat were chosen, and not searched. The interfaces were kept sharp, so mixing and reaction weren't tried.", "resistance": "Landauer transmission at zero bias between two semi-infinite perfect crystals, from plane-wave PAW DFT in our DFT code, in r²SCAN, PBEsol and LAK (the meta-GGA of Lebeda, Aschebrock and Kümmel), all on one structure. The junction's potential comes from a slab of 190 atoms, with about 15 Å or more of each crystal, k-points that span 38 Å or more, a Gaussian smearing of 0.1 eV and no search for lower electronic states. Each crystal's potential comes from a bulk run of its own. The plane waves fade out smoothly around 480 eV in r²SCAN, 360 eV in PBEsol and 570 eV in LAK. The conductance per area, G, is averaged over the electrons' energies at 300 K, with the atoms at rest, and is summed over 74 inequivalent k-points in r²SCAN, on a fixed mesh of 12×12. With G₁ and G₂ the perfect crystals' ballistic conductances, the specific resistance is 1/G − (1/G₁ + 1/G₂)/2, a formula that takes the arriving electrons' directions to be randomised. 1 fΩ m² is 10⁻¹⁵ Ω m².", "adhesion": "The work of adhesion parts two materials. A bare lead is left with a perfect, pure face, for which any atoms come from or go to its bulk. Each half keeps the stack's plane lattice, and was shaken and relaxed by r²SCAN, with no search for reconstructions. The energies are single points with 30 k-points and 0.15 eV of smearing, extrapolated to none, each with a search for lower electronic states, which tries other magnetic orders in r²SCAN only. PBEsol and RPBE use r²SCAN's structures, scaled evenly to their own mean volume of the two leads."}, "checks_and_errors": {"resistance": "This method missed its lab check. On sharp joins of 27 pairs of elemental metals, the main method differed from the resistances measured in cold, mostly sputtered multilayers by a factor of 1.8 on average, with 16 too high, and several off by over threefold. A magnet counted by a quarter of the sum of its two spins' resistances. Without the 4 pairs that mix most in those samples the mean factor was 1.6. Where two pairs' measurements differ by over 75%, it ordered them rightly 83% of the time. Through a layer of h-BN it was many orders of magnitude under the one measurement, whose transferred sheet may not have been in clean contact. We found no usable measurement for a conducting liner, a residue or a compound's join. As a second code, SIESTA with TBtrans repeated 88 of our smaller junctions in PBEsol, on the same structures and by the same formula. Of those, 53 had a liner or residue, and 81 were drawn at random. It gave no result on 2 more. It hadn't finished 2 more. Our DFT code's whole resistance differed from SIESTA's by a median 1.9%, and by at most 17%.", "adhesion": "Works of adhesion missed our lab check, on 12 similar pairs, nearly all with Cu. Clean cells at 0 K differed from the measurements, most of which were made hot, by 99% of their size on average (10 too high).", "our_tests_of_these_stacks": "In 12 stacks, longer leads with refined k-points moved the resistance by under 4%, but by 9% through graphene. In eight, denser k-points moved the work by under 1%. Relaxing 4 Å more of each lead moved the work by up to 3%, and the resistance by up to 4% in six joins and by 5, 9 and 21% through three crystalline films. In 12 joins drawn at random, a search of twice the effort from another seed found a form over 0.01 J/m² lower once, by 0.02 J/m². Another orientation can change both values far more. ", "limits": "A real join is often rough, mixed or contaminated. A small repeat has no widely spaced misfit dislocations, and fixes the crystals' orientation and strain."}, "layers_in_r²SCAN": {"lower Mo": {"crystal": "bcc", "surface_cells": 9, "principal_strains_in_the_plane_percent": [1.9, 1.5], "strain_along_the_normal_percent": -1.5}, "upper Ni2Al3": {"crystal": "D513", "surface_cells": 2, "principal_strains_in_the_plane_percent": [-1.4, -1.8], "strain_along_the_normal_percent": 1.0, "least_angle_between_its_closest_rows_and_those_of_the_crystal_below_deg": 12}, "atoms_added_to_the_lower_and_the_upper_lead's_perfect_face": [0, 0]}, "resistance": {"by_method": {"r²SCAN": {"specific_resistance_fOhm_m2": 2.16, "conductance_per_fOhm_m2": 0.288, "perfect_crystal's_ballistic_conductance_per_fOhm_m2": {"lower Mo": 1.13, "upper Ni2Al3": 0.579}, "percent_of_channels_reflected": {"lower Mo": 74.5, "upper Ni2Al3": 50.2}, "percent_that_must_reflect_for_want_of_a_channel_at_the_same_wavevector_of_this_cell": {"lower Mo": 49.0, "upper Ni2Al3": 0.0}, "change_in_the_resistance_on_every_other_k_point_percent": -0.7}, "PBEsol": {"specific_resistance_fOhm_m2": 2.05, "conductance_per_fOhm_m2": 0.3024, "perfect_crystal's_ballistic_conductance_per_fOhm_m2": {"lower Mo": 1.18, "upper Ni2Al3": 0.604}, "percent_of_channels_reflected": {"lower Mo": 74.3, "upper Ni2Al3": 49.9}, "percent_that_must_reflect_for_want_of_a_channel_at_the_same_wavevector_of_this_cell": {"lower Mo": 48.0, "upper Ni2Al3": 0.0}, "change_in_the_resistance_on_every_other_k_point_percent": -2.6}, "LAK": {"specific_resistance_fOhm_m2": 2.28, "conductance_per_fOhm_m2": 0.2757, "perfect_crystal's_ballistic_conductance_per_fOhm_m2": {"lower Mo": 1.08, "upper Ni2Al3": 0.564}, "percent_of_channels_reflected": {"lower Mo": 74.5, "upper Ni2Al3": 51.1}, "percent_that_must_reflect_for_want_of_a_channel_at_the_same_wavevector_of_this_cell": {"lower Mo": 48.0, "upper Ni2Al3": 0.0}, "change_in_the_resistance_on_every_other_k_point_percent": 0.5}}, "range_across_methods_as_percent_of_their_mean": 10.4, "what_it_adds_to_a_via_of_10_by_10_nm_in_r²SCAN_ohm": 21.6, "specific_resistance_if_the_join_scattered_every_electron_at_random_from_r²SCAN's_leads_fOhm_m2": 1.31}, "adhesion": {"lower Mo | upper Ni2Al3": {"work_of_adhesion_J_m2": {"r²SCAN": 3.69, "PBEsol": 3.87, "RPBE": 3.12}, "work_functions_of_the_parted_faces_in_r²SCAN_eV": {"lower half": 4.43, "upper half": 4.83}}}, "with_copper_for_comparison": {"Cu(111) | Mo(110)": {"specific_resistance_fOhm_m2": {"r²SCAN": 1.46, "PBEsol": 1.39, "LAK": 1.53}, "work_of_adhesion_J_m2": {"r²SCAN": 3.58, "PBEsol": 3.82, "RPBE": 2.85}}, "Cu(111) | Ni2Al3(11-20)": {"specific_resistance_fOhm_m2": {"r²SCAN": 0.755, "PBEsol": 0.704, "LAK": 0.793}, "work_of_adhesion_J_m2": {"r²SCAN": 2.99, "PBEsol": 3.12, "RPBE": 2.28}}}, "bonds_and_charges_in_r²SCAN": {"lower Mo | upper Ni2Al3": {"spacing_of_the_two_first_layers_A": 2.26, "their_ranges_of_heights_A": [0.09, 0.14], "pairs_of_the_two_materials": {"Mo-Al": {"shortest_A": 2.62, "within_3.19_A": {"per_nm2": 26.0, "mean_A": 2.82}}, "Mo-Ni": {"shortest_A": 2.55, "within_3.3_A": {"per_nm2": 15.3, "mean_A": 2.75}}}, "atoms_at_the_interface": {"lower Mo": {"Mo": {"atoms": 9, "mean_bader_charge_e": -0.09}}, "upper Ni2Al3": {"Al": {"atoms": 6, "mean_bader_charge_e": 1.57}, "Ni": {"atoms": 4, "mean_bader_charge_e": -2.07}}}}, "the leads' deeper relaxed planes": {"lower Mo": {"Mo": {"atoms": 18, "mean_bader_charge_e": 0.01}}, "upper Ni2Al3": {"Al": {"atoms": 12, "mean_bader_charge_e": 1.89}, "Ni": {"atoms": 8, "mean_bader_charge_e": -2.89}}}, "net_bader_charge_e_per_nm2": {"lower Mo": -1.1, "upper Ni2Al3": 1.1}}, "structure": {"about": "The relaxed slab. Its first 18 atoms and its next 20 are perfect crystal, which the lower and the upper lead continue.", "cell_A": [[8.3304, 0.0, 0.0], [-2.8069, 7.8432, 0.0], [0.0, 0.0, 33.0]], "atoms_A": [["Mo", 3.682, 5.229, 8.694], ["Mo", 5.554, 0.0, 8.694], ["Mo", 4.618, 2.614, 8.694], ["Mo", -1.871, 5.229, 8.694], ["Mo", 0.0, 0.0, 8.694], ["Mo", -0.936, 2.614, 8.694], ["Mo", 0.906, 5.229, 8.694], ["Mo", 2.777, 0.0, 8.694], ["Mo", 1.841, 2.614, 8.694], ["Mo", 4.603, 6.536, 6.5], ["Mo", 6.474, 1.307, 6.5], ["Mo", 5.539, 3.922, 6.5], ["Mo", -0.951, 6.536, 6.5], ["Mo", 0.921, 1.307, 6.5], ["Mo", -0.015, 3.922, 6.5], ["Mo", 1.826, 6.536, 6.5], ["Mo", 3.697, 1.307, 6.5], ["Mo", 2.762, 3.922, 6.5], ["Al", 5.476, 3.75, 23.593], ["Al", -0.092, 7.672, 23.593], ["Al", 2.727, 7.755, 23.593], ["Al", -0.035, 3.833, 23.593], ["Al", 5.419, 7.589, 23.593], ["Al", 2.657, 3.667, 23.593], ["Ni", 6.933, 1.867, 23.593], ["Ni", 1.364, 5.789, 23.593], ["Ni", 4.02, 5.633, 23.593], ["Ni", 1.258, 1.711, 23.593], ["Al", 2.692, 5.711, 25.615], ["Al", -0.07, 1.789, 25.615], ["Al", 2.749, 1.872, 25.615], ["Al", 5.511, 5.794, 25.615], ["Al", 5.442, 1.706, 25.615], ["Al", -0.127, 5.628, 25.615], ["Ni", 4.148, 3.828, 25.615], ["Ni", -1.42, 7.75, 25.615], ["Ni", 1.236, 7.594, 25.615], ["Ni", 6.804, 3.672, 25.615], ["Mo", 0.987, 1.312, 15.202], ["Mo", -0.016, 3.876, 15.275], ["Mo", -0.988, 6.542, 15.254], ["Mo", 3.769, 1.301, 15.277], ["Mo", 2.729, 3.925, 15.296], ["Mo", 1.782, 6.509, 15.204], ["Mo", 6.515, 1.34, 15.241], ["Mo", 5.527, 3.942, 15.246], ["Mo", 4.595, 6.593, 15.279], ["Mo", 1.861, 2.623, 13.085], ["Mo", 0.896, 5.218, 13.083], ["Mo", 2.78, -0.001, 13.08], ["Mo", 4.618, 2.627, 13.093], ["Mo", 3.673, 5.231, 13.099], ["Mo", 5.547, -0.004, 13.072], ["Mo", -0.926, 2.615, 13.092], ["Mo", -1.877, 5.225, 13.093], ["Mo", 0.001, -0.004, 13.076], ["Mo", 2.764, 3.923, 10.895], ["Mo", 1.825, 6.537, 10.893], ["Mo", 3.698, 1.307, 10.893], ["Mo", 5.54, 3.92, 10.901], ["Mo", 4.605, 6.535, 10.895], ["Mo", 6.472, 1.309, 10.894], ["Mo", -0.014, 3.922, 10.894], ["Mo", -0.951, 6.537, 10.893], ["Mo", 0.921, 1.309, 10.891], ["Al", 2.881, 5.858, 17.496], ["Al", -0.231, 1.658, 17.507], ["Al", 2.507, 2.042, 17.498], ["Al", 5.679, 5.728, 17.588], ["Al", 5.323, 1.734, 17.609], ["Al", 0.12, 5.494, 17.486], ["Ni", 4.167, 3.844, 17.473], ["Ni", -1.417, 7.732, 17.472], ["Ni", 1.178, 7.651, 17.476], ["Ni", 6.799, 3.616, 17.477], ["Al", -0.105, 7.666, 19.523], ["Al", 5.481, 3.745, 19.559], ["Al", -0.038, 3.813, 19.539], ["Al", 2.708, 7.762, 19.585], ["Al", 2.66, 3.695, 19.552], ["Al", 5.429, 7.577, 19.572], ["Ni", 1.389, 5.802, 19.525], ["Ni", 6.907, 1.851, 19.572], ["Ni", 1.235, 1.707, 19.533], ["Ni", 4.053, 5.638, 19.559], ["Al", -0.073, 1.781, 21.579], ["Al", 2.696, 5.719, 21.575], ["Al", 5.523, 5.788, 21.582], ["Al", 2.744, 1.872, 21.56], ["Al", -0.119, 5.627, 21.557], ["Al", 5.432, 1.712, 21.589], ["Ni", -1.418, 7.748, 21.574], ["Ni", 4.141, 3.828, 21.577], ["Ni", 6.814, 3.673, 21.575], ["Ni", 1.231, 7.595, 21.575]]}, "run_times": ["r²SCAN relaxation of a bulk crystal, in our DFT code (1 atoms): 5 s on 8 vCPUs (AMD EPYC).", "r²SCAN relaxation of a bulk crystal, in our DFT code (5 atoms): 31 s on 16 vCPUs (AMD EPYC).", "r²SCAN relaxation of the bulk crystals on their common plane lattice, in our DFT code (5 atoms): 77 s on 16 vCPUs (AMD EPYC).", "search for the stack's forms with the learned potentials PET-MAD-XS and PET-MAD, 2 runs (95 atoms): 339 to 427 s each on 16 vCPUs (AMD EPYC).", "r²SCAN relaxation of the stack, in our DFT code, 6 runs (95 atoms): 235 to 2,878 s each on 16 vCPUs (AMD EPYC, Intel Xeon).", "r²SCAN single point, in our DFT code, 3 runs (45 to 95 atoms): 463 to 2,707 s each on 16 vCPUs (Intel Xeon).", "r²SCAN relaxation of one of the parted halves, in our DFT code, 2 runs (45 to 50 atoms): 33 to 112 s each on 16 vCPUs (AMD EPYC, Intel Xeon).", "PBEsol relaxation of a bulk crystal, in our DFT code, 2 runs (1 to 5 atoms): 5 to 36 s each on 16 vCPUs (AMD EPYC, Intel Xeon).", "PBEsol single point, in our DFT code, 3 runs (45 to 95 atoms): 439 to 1,367 s each on 16 vCPUs (Intel Xeon).", "RPBE relaxation of a bulk crystal, in our DFT code, 2 runs (1 to 5 atoms): 4 to 56 s each on 16 vCPUs (AMD EPYC, Intel Xeon).", "RPBE single point, in our DFT code, 3 runs (45 to 95 atoms): 190 to 628 s each on 16 vCPUs (AMD EPYC, Intel Xeon).", "r²SCAN transmission in our DFT code (190 atoms): 916 s on 32 vCPUs (AMD EPYC).", "PBEsol transmission in our DFT code (190 atoms): 1,682 s on 32 vCPUs (Intel Xeon).", "LAK transmission in our DFT code (190 atoms): 4,459 s on 32 vCPUs (Intel Xeon)."]}